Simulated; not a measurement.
{"formula": "Na2VO(P2O7)", "space_group": "P4bm", "property": "relaxed structure and formation energy", "method": {"name": "r²SCAN+U (U = 1 eV on V)", "program": "dft", "known_error": "On oxides and halides with a U in our tests, it missed measured formation enthalpies by 0.03 eV per atom and volumes by 1% on average. Its competing phases and elements may have used any of our builds. Put on one zero, their energies agreed within 0.13 meV per atom in nine of ten, but about one magnetic run in fifty ended in another state."}, "notes": ["A learned potential took the relaxation's first steps, and DFT finished it. No distortion of lower symmetry was looked for, except any that an order of spins or orbitals brings, so the crystal may be unstable against one.", "The hull is built from a list of measured and predicted phases of these elements, in the same method. Most of those were relaxed by a learned potential and then loosely by DFT, which in a few left the potential's cell as it was.", "The energies of the metals with a U, and of O₂, F₂ and Cl₂, each have a shift that is fitted to measured formation enthalpies.", "A label such as O1 counts that element's sites, in the structure's order.", "The formation energy is relative to bcc Na, V's fitted energy, black P (measured enthalpies usually start from red P or else from white P, which lies higher) and O₂'s fitted energy.", "A real form can lie above another if it is made at high pressure or temperature. DFT can also misrank two forms, as r²SCAN puts rutile above anatase, and hcp Co above bcc.", "In our tests on six oxides and oxyhalides of Ti or V with one d electron, the gap in r²SCAN with a U was 0.1 to 0.7 eV too narrow in three, but about 0.8 too wide in the three whose measured gaps are only 0.1 to 0.2 eV.", "r²SCAN+U can choose the wrong magnetic order, or give one to a crystal that really has none.", "A U can give moments to a compound with one d electron that really has none, as it does the metal SrVO₃, and VO₂, whose ions really pair."], "caution": "Some of these results are doubtful; see the notes after them.", "structure": {"cell": {"a": 8.251, "c": 4.88}, "sites": [["Na", "4c", 0.1744, 0.6744, 0], ["V", "2a", 0, 0, 0.4469], ["P", "4c", 0.3707, 0.8707, 0.4607], ["O", "2a", 0, 0, 0.7727], ["O", "2b", 0.5, 0, 0.3385], ["O", "4c", 0.3719, 0.8719, 0.7658], ["O", "8d", 0.0772, 0.2127, 0.3236]], "relaxed_in": "r²SCAN+U (U = 1 eV on V)", "before_relaxation": {"source": "a calculated one from the Materials Project", "space_group": "P4bm", "cell": {"a": 8.351, "c": 5.024}, "sites": [["Na", "4c", 0.1759, 0.6759, 0], ["V", "2a", 0, 0, 0.4476], ["P", "4c", 0.3709, 0.8709, 0.4638], ["O", "2a", 0, 0, 0.7725], ["O", "2b", 0.5, 0, 0.3447], ["O", "4c", 0.371, 0.871, 0.7627], ["O", "8d", 0.0767, 0.214, 0.3275]]}}, "values": {"formation_energy_eV_per_atom": -2.485, "energy_above_hull_meV_per_atom": 48, "band_gap_eV": 2.66, "gap_is_direct": true, "least_direct_gap_eV": 2.66, "density_g_per_cm3": 2.87, "volume_Å3_per_atom": 12.78, "magnetic_order": "antiferromagnetic", "kind_of_order_is_decided_in_this_method": true, "net_moment_μB_per_formula_unit": 0.0, "dimensions_of_bonding": 3, "is_polar": true, "nearest_neighbours_Å": {"P–O": 1.49, "V–O": 1.59, "Na–O": 2.57}, "neighbours": {"Na": "8 O at 2.57 to 2.77 Å [2 more O at 3.24 Å]", "V": "5 O (1 at 1.59 and 4 at 1.96 Å) [VO₅ square pyramid]", "P": "4 O (1 at 1.49, 2 at 1.53 and 1 at 1.62 Å)", "O1": "1 V at 1.59 Å", "O2": "2 P at 1.62 Å (137° apart) and 2 Na at 2.62 Å", "O3": "1 P at 1.49 Å and 3 Na (1 at 2.57 and 2 at 2.77 Å)", "O4": "1 P at 1.53 Å, 1 V at 1.96 Å (P–O–V 136°) and 2 Na at 2.61 and 2.77 Å"}, "shortest_distances_of_other_pairs_Å": {"Na–V": 3.75}, "lowest_mixture_of_other_formulas": [{"formula": "NaVO(PO4)", "space_group": "P2_1/c", "share_of_atoms": 0.615, "formation_energy_eV_per_atom": -2.557, "structure_is_from": "the Materials Project"}, {"formula": "NaPO3", "space_group": "P-1", "share_of_atoms": 0.385, "formation_energy_eV_per_atom": -2.496, "structure_is_from": "the Materials Project"}], "energy_above_that_mixture_meV_per_atom": 48}, "measured": ["The measured voltage against the metal of its Na atoms is 3.8 V, from Na₂VP₂O₈ to NaVP₂O₈, by electrochemical cycling (quoted by Sharma et al., arXiv:2504.19299, 2025).", "Measured on Na2VP2O8 (P21/c): volume 12.26 Å³/atom (diffraction)."], "notes_on_the_results": {"notes": ["The lowest orders that were compared lie within 1 meV per magnetic atom of each other, so in this method the crystal would order only below about 10 K, if at all, unless other pairs of spins couple more strongly.", "Through its 8 O, Na shares a face with 1 Na, edges with 4 Na, 2 V and 3 P, and corners with 3 P. Through its 5 O, V shares edges with 4 Na, and corners with 4 P. Through its 4 O, P shares edges with 3 Na, and corners with 3 Na, 2 V and 1 P (P–O–P 137°).", "Another structure of this formula, one from the Materials Project in space group P2_1/c, lies 38 meV per atom below the crystal. That structure has a formation energy of −2.524 eV per atom and 12.2 Å³ per atom, and is listed with 52 atoms in its primitive cell. On its own mesh of k-points, that structure's gap is 2.5 eV in r²SCAN+U (a full calculation may find another magnetic order, and a gap that differs by about 1 eV). The Materials Project or the COD lists a sample in that space group.", "The relaxed crystal is itself among the listed phases, one from the Materials Project, and the Materials Project or the COD lists a sample in its space group.", "Occupations of the d shells' natural orbitals, out of 1 for each spin, with U = 1 eV on V: V, majority 0.99, 0.37, 0.29 × 2, 0.23 and minority 0.32, 0.23 × 2, 0.22, 0.08.", "The electrons with a U may settle in several states, and this is the lowest that a search found in this cell.", "The band gap is direct, at M."]}, "run_times": {"relaxation_and_ground_state": ["The learned potential PET-OMat, first guess at the structure, which DFT may not use (26 atoms): 10 s on 4 vCPUs (AMD EPYC).", "r²SCAN+U single point, 8 runs (26 atoms): from 12 s (24 k-points, light settings) to 21 s (32 k-points, spin-polarised, light settings) on 4 vCPUs (AMD EPYC), summing to 2.4 min.", "r²SCAN+U single point, 6 runs (spin-polarised): from 13 s (52 atoms, 16 k-points, light settings) to 20 s (26 atoms, 128 k-points) on 16 vCPUs (AMD EPYC), summing to 91 s.", "r²SCAN+U search for the lowest filling of the orbitals, 2 runs (26 atoms, 8 k-points, spin-polarised, light settings): 21 to 40 s each on 4 vCPUs (AMD EPYC).", "r²SCAN+U relaxation (26 atoms, 24 k-points, spin-polarised, 8 steps): 21 s on 16 vCPUs (AMD EPYC).", "r²SCAN+U single point with band energies, 2 runs (26 atoms, 128 k-points, spin-polarised): 20 s (bands at 3 k-points) and 28 s (bands at 42 k-points) on 16 vCPUs (AMD EPYC).", "Together these used 57 vCPU-minutes."]}}